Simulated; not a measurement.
{"formula": "TlUO3F", "space_group": "P2_1/m", "property": "relaxed structure and formation energy", "method": {"name": "r²SCAN", "program": "dft", "known_error": "On compounds of Pa to Cm in our tests, with or without rVV10, it missed over 50 measured formation enthalpies by 0.07 to 0.08 eV per atom and 147 volumes by 2.2% on average. Its competing phases and elements may have used any of our builds. Put on one zero, their energies agreed within 0.13 meV per atom in nine of ten, but about one magnetic run in fifty ended in another state."}, "notes": ["The values with spin–orbit coupling rest on a further run, with no atom moved. All the others leave it out. With Pa to Cm we haven't tested the coupling's effect on the formation energy against measurement, and it can differ much between functionals and between programs.", "The hull is built from a list of measured and predicted phases of these elements, in the same method. Most of those were relaxed by a learned potential and then loosely by DFT, which in a few left the potential's cell as it was.", "In our tests the cohesive energies of Th to Cm missed by up to 1 eV per atom.", "Without spin–orbit coupling, which lowers free atoms of Tl, Pb, Bi and Po, the cohesive energy is too high.", "A label such as O1 counts that element's sites, in the structure's order.", "The formation energy is relative to hcp Tl, α-U, O₂ molecules and F₂ molecules.", "Our list of phases has no other structure of this formula, so none was compared.", "Uranium has no stable isotope, so this crystal is radioactive.", "Where empty 5f levels set the gap, that in r²SCAN can be far narrower than a hybrid functional's, and we haven't tested it against measurement.", "With spin–orbit coupling a gap in r²SCAN is usually too narrow, so it needn't be nearer the real one than the gap without."], "caution": "Some of these results are doubtful; see the notes after them.", "structure": {"cell": {"a": 7.297, "b": 4.115, "c": 8.337, "beta": 127.24}, "sites": [["Tl", "2e", 0.2446, 0.25, 0.2543], ["U", "2e", 0.2767, 0.25, 0.7744], ["O", "2e", 0.085, 0.25, 0.8505], ["O", "2e", 0.4514, 0.25, 0.6813], ["O", "2e", 0.5697, 0.25, 0.1059], ["F", "2e", 0.9775, 0.25, 0.4115]], "relaxed_in": "r²SCAN", "before_relaxation": {"source": "a calculated one, made by putting other elements into a structure from the Materials Project or the Crystallography Open Database and relaxing it with the learned potential PET-OMat", "space_group": "P2_1/m", "cell": {"a": 7.36, "b": 3.945, "c": 7.943, "beta": 112.48}, "sites": [["Tl", "2e", 0.2014, 0.25, 0.2694], ["U", "2e", 0.3258, 0.25, 0.7965], ["O", "2e", 0.1278, 0.25, 0.8904], ["O", "2e", 0.5021, 0.25, 0.6788], ["O", "2e", 0.5527, 0.25, 0.0922], ["F", "2e", 0.8437, 0.25, 0.389]]}}, "values": {"formation_energy_eV_per_atom": -2.841, "energy_above_hull_meV_per_atom": 0, "cohesive_energy_eV_per_atom": 5.67, "band_gap_eV": 2.09, "gap_is_direct": false, "least_direct_gap_eV": 2.11, "density_g_per_cm3": 8.49, "volume_Å3_per_atom": 16.61, "magnetic_order": "none", "formation_energy_with_spin_orbit_eV_per_atom": -2.833, "band_gap_with_spin_orbit_eV": 1.7, "least_direct_gap_with_spin_orbit_eV": 1.72, "dimensions_of_bonding": 3, "is_polar": false, "nearest_neighbours_Å": {"U–O": 1.85, "U–F": 2.43, "Tl–O": 2.82}, "neighbours": {"Tl": "6 O at 2.82 to 2.91 Å [TlO₆ octahedron, angles 86 to 95°; 1 more O at 3.27 Å]", "U": "5 O (2 at 1.85, 1 at 2.25 and 2 at 2.27 Å, the nearest two 176° apart) and 3 F (1 at 2.43 and 2 at 2.57 Å)", "O1": "1 U at 1.85 Å and 3 Tl (1 at 2.82 and 2 at 2.87 Å)", "O2": "1 U at 1.85 Å and 3 Tl (2 at 2.83 and 1 at 2.91 Å)", "O3": "3 U (1 at 2.25 and 2 at 2.27 Å)", "F": "3 U (1 at 2.43 and 2 at 2.57 Å)"}, "shortest_distances_of_other_pairs_Å": {"Tl–F": 2.93, "U–U": 3.76}, "lowest_mixture_of_other_formulas": [{"formula": "Tl2U2O7", "space_group": "Imma", "share_of_atoms": 0.458, "formation_energy_eV_per_atom": -2.669, "structure_is_by_analogy": true}, {"formula": "Tl2UO2F4", "space_group": "C2/m", "share_of_atoms": 0.375, "formation_energy_eV_per_atom": -2.82, "structure_is_from": "Alexandria"}, {"formula": "UO3", "space_group": "I4/mmm", "share_of_atoms": 0.167, "formation_energy_eV_per_atom": -3.24, "structure_is_from": "our own calculations"}], "energy_above_that_mixture_meV_per_atom": -21}, "notes_on_the_results": {"notes": ["DFT reaches this structure both by itself and after a learned potential has taken the relaxation's first steps. No distortion of lower symmetry was looked for, except any that an order of spins or orbitals brings, so the crystal may be unstable against one.", "The crystal's relaxation moved far from the starting structure.", "Through its 6 O, Tl shares edges with 6 Tl, and corners with 6 U. Through its 5 O and 3 F, U shares edges with 6 U, and corners with 6 Tl.", "No moments survive from a start with parallel spins.", "The band gap is indirect, from the zone-boundary point k = (0.5, 0, 0) to a point near k = (0.01, 0.18, 0.49). The least direct gap lies at a point near k = (0.5, 0.1, 0). Here k is in the reciprocal axes of the conventional cell."]}, "run_times": {"relaxation_and_ground_state": ["The learned potential PET-OMat, first guess at the structure, which DFT may not use (12 atoms): 8 s on 4 vCPUs (AMD EPYC).", "r²SCAN single point, 3 runs (12 atoms): from 17 s (32 k-points) to 30 s (48 k-points, spin-polarised) on 4 vCPUs (Intel Xeon), summing to 70 s.", "r²SCAN relaxation, 3 runs (12 atoms): from 48 s (32 k-points, 4 steps) to 4.0 min (50 k-points, 16 steps) on 4 vCPUs (Intel Xeon), summing to 8.0 min.", "r²SCAN relaxation (12 atoms, 200 k-points, 2 steps): 13 s on 16 vCPUs (AMD EPYC).", "r²SCAN single point with band energies (12 atoms, 54 k-points, bands at 115 k-points): 10 s on 16 vCPUs (Intel Xeon).", "r²SCAN single point with band energies (12 atoms, 54 k-points, bands at 29 k-points): 20 s on 4 vCPUs (Intel Xeon).", "r²SCAN+SOC single point with band energies, 2 runs (12 atoms, 32 k-points): 11 s (bands at 15 k-points) and 15 s (with a search for the band edges over many further k-points) on 16 vCPUs (Intel Xeon).", "Together these used 52 vCPU-minutes."]}}